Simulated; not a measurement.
{"formula": "C7H6N4", "space_group": "P2_1/c", "property": "orbital make-up of the electronic states", "method": {"name": "r²SCAN+rVV10, with Löwdin's projections of the states", "program": "our DFT code", "known_error": "In our tests on 61 crystals, our DFT code and VASP agreed within 0.05 eV on a centre and 1 point on a share nine times in ten, but another choice of orbitals often changes a share by 10 to 60% of itself, and typically moves a centre by 0.1 eV, or by 0.3 for an early metal's d and 0.7 for a metal's p."}, "notes": ["Our DFT code projects the states on free atoms' orbitals, made orthogonal by Löwdin's method, and our own script averages over energy, so counts and shares are approximate.", "A shell's centre is the mean energy of the middle 80% of its filled states, over all its element's atoms, and its marks are the means around their 10% and 90% points. Its count includes its share of the bonds, so a formally empty shell has one too.", "Energies are from the valence-band top, and states are counted down to −12 eV. A shell may have gaps between its marks, so its centre is a mean and needn't be a level. Weight in a distant band can pull a mark far out, and the centre too.", "The shares of the highest filled and the lowest empty state are means over any states that are degenerate with them. Those within 0.3 eV can differ, since a flatter band nearby can outweigh that state.", "The rest of the states lies in shells that aren't named, such as most elements' outer s, or in no orbital, as between the atoms.", "The remaining notes are on the crystal's structure and ground state.", "In a crystal of molecules, the gap in r²SCAN+rVV10 was typically 35 to 45% narrower than by G₀W₀ in our tests."], "caution": "Some of these results are doubtful; see the notes after them.", "structure": {"cell": {"a": 4.091, "b": 10.828, "c": 14.987, "beta": 100.5}, "sites": [["C", "4e", 0.0054, 0.2035, 0.4647], ["C", "4e", 0.0397, 0.6847, 0.3704], ["C", "4e", 0.1149, 0.1241, 0.0669], ["C", "4e", 0.1501, 0.6416, 0.9735], ["C", "4e", 0.1372, 0.1792, 0.9844], ["C", "4e", 0.1712, 0.6982, 0.8916], ["C", "4e", 0.4328, 0.6768, 0.7534], ["H", "4e", 0.0263, 0.1582, 0.4014], ["H", "4e", 0.058, 0.6405, 0.3067], ["H", "4e", 0.2212, 0.0335, 0.0835], ["H", "4e", 0.2575, 0.5512, 0.9892], ["H", "4e", 0.2587, 0.1315, 0.9358], ["H", "4e", 0.401, 0.7295, 0.2287], ["N", "4e", 0.3347, 0.6356, 0.829], ["N", "4e", 0.4246, 0.5161, 0.8402], ["N", "4e", 0.419, 0.0859, 0.782], ["N", "4e", 0.4289, 0.512, 0.2263]], "relaxed_in": "r²SCAN+rVV10", "starting_structure": "a measured one from the Crystallography Open Database"}, "values": {"filled_shells": {"C 2p": {"electrons_per_atom": 2.8, "centre_eV": -4.67, "lower_mark_eV": -9.7, "upper_mark_eV": -0.7}, "H 1s": {"electrons_per_atom": 0.7, "centre_eV": -5.85, "lower_mark_eV": -9.9, "upper_mark_eV": -2.9}, "N 2p": {"electrons_per_atom": 3.2, "centre_eV": -4.83, "lower_mark_eV": -11.2, "upper_mark_eV": -1.6}}, "shares_within_0.3_eV_of_the_valence_band_top_percent": {"C 2p": 84, "N 2p": 15, "the rest": 1}, "shares_within_0.3_eV_of_the_conduction_band_bottom_percent": {"C 2p": 53, "N 2p": 43, "the rest": 4}, "shares_of_the_highest_filled_state_percent": {"C 2p": 85, "N 2p": 15, "the rest": 1}, "shares_of_the_lowest_empty_state_percent": {"C 2p": 54, "N 2p": 41, "the rest": 4}}, "ground_state": {"method": "r²SCAN+rVV10", "program": "our DFT code", "energy_above_hull_meV_per_atom": 297, "magnetic_order": "none"}, "notes_on_the_results": {"notes": ["What a shell has below the lowest energy that is counted, as in the 2s bands of N, O and F, is left out, so its count can be short. That limit may run through a band here, so the marks and centres of N 2p may depend on it.", "The remaining notes are on the crystal's structure and ground state.", "Its volume ends 8% smaller than in the measured structure from which it began. The calculation leaves out thermal and zero-point expansion."]}, "run_times": {"this_property": ["Our DFT code, r²SCAN+rVV10 single point with density of states (68 atoms, 54 k-points, 280-point k-mesh for the density of states): 2.7 min on 16 vCPUs (Intel Xeon)."]}}